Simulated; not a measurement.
{"formula": "Pb3V2O8", "space_group": "P2_1/c", "property": "band gap", "method": {"name": "HSE06, without phonons or spin–orbit coupling, but for the values that name the coupling", "program": "dft"}, "notes": ["HSE06's band edges were sought on its k-mesh, at points where the ground state's bands lie at or near their edges, and where its own levels pointed to a narrower gap. So a place that symmetry doesn't fix is usually taken from those bands, and is only rough.", "The change that spin–orbit coupling makes to the gap is from HSE06 made self-consistent with it.", "Coordinates of k are in the reciprocal axes of the conventional cell."], "values": {"band_gap_eV": 4.14, "gap_type": "indirect", "valence_top_at": "zone-boundary point k = (0.5, 0, 0)", "conduction_bottom_at": "near k = (0.18, 0, 0.1)", "least_direct_gap_eV": 4.18, "least_direct_gap_at": "near k = (0.34, 0.02, 0.02)", "band_gap_with_spin_orbit_eV": 3.99, "gap_type_with_spin_orbit": "direct, or nearly so", "least_direct_gap_with_spin_orbit_eV": 3.99}, "structure": {"cell": {"a": 7.459, "b": 6.332, "c": 9.411, "beta": 114.83}, "sites": [["Pb", "2a", 0, 0, 0], ["Pb", "4e", 0.3849, 0.0989, 0.7889], ["V", "4e", 0.2038, 0.5195, 0.9027], ["O", "4e", 0.036, 0.044, 0.7245], ["O", "4e", 0.2464, 0.1993, 0.524], ["O", "4e", 0.2772, 0.7381, 0.0176], ["O", "4e", 0.3309, 0.0259, 0.2878]], "relaxed_in": "r²SCAN", "starting_structure": "a calculated one from the Materials Project"}, "ground_state": {"method": "r²SCAN", "program": "dft", "energy_above_hull_meV_per_atom": 0, "band_gap_eV": 3.23, "band_gap_with_spin_orbit_eV": 3.11, "magnetic_order": "none"}, "notes_on_the_results": {"notes": ["At their nearest, the two edges' k-points lie 0.28 Å⁻¹ apart."], "on_the_method": {"known_error": "In our tests on 35 oxides of early transition metals to which it gave over 4 eV, HSE06's gap was always wider than the measured one, mostly an edge of absorption, by 1.0 eV on average."}}, "run_times": {"this_property": ["HSE06 single point with band energies, 2 runs (26 atoms): 22 s (12 k-points, bands at 4 k-points) and 29 s (18 k-points, bands at 8 k-points) on 16 vCPUs (AMD EPYC).", "HSE06+SOC single point with band energies (26 atoms, 12 k-points, bands at 4 k-points): 80 s on 32 vCPUs (AMD EPYC).", "Together these used 56 vCPU-minutes."]}}